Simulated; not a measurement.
{"formula": "Y2IrSi2", "space_group": "P4/mbm", "property": "optical response and colour of a metal", "method": {"name": "r²SCAN", "program": "our DFT code", "known_error": "In our tests on 21 metals, its reflectance near 633 nm missed the measured one by 4 percentage points in the median, but by 19 to 28 in copper, TiN and AuAl₂, and in an earlier test by 38 in VN."}, "notes": ["The spectrum is that of independent particles, without local fields or spin–orbit coupling. The free electrons' damping isn't calculated, but taken as 0.1 eV. The transitions between bands are smeared by 0.1 eV, and their lifetimes, which would smooth peaks and dips, are left out.", "A reflectance is a flat surface's at normal incidence, and the colour is that of its mirror reflection in daylight. They and ε are means over polarisations. The film is free-standing and has that mean ε, and the sunlight is AM1.5G. The sphere is far smaller than the wavelength, and a value for a range is a mean over photon energy.", "The lowest plasmon is taken as the first energy at which ε₁ rises through zero with an ε₂ under 2, or under 5 if that zero is sharp. The strongest peak of energy loss can lie far higher. Over 8 eV ε₁ often grazes zero, so the plasmon can be many eV wide, and another zero could have counted. Its energy hasn't been tested against measurement."], "caution": "The crystal's structure or ground state is in some doubt; see the notes after the results.", "structure": {"cell": {"a": 6.498, "c": 4.475}, "sites": [["Y", "4g", 0.1756, 0.6756, 0], ["Ir", "2b", 0, 0, 0.5], ["Si", "4h", 0.3666, 0.8666, 0.5]], "relaxed_in": "r²SCAN", "starting_structure": "a calculated one from the Open Quantum Materials Database"}, "values": {"unscreened_plasma_energy_of_free_electrons_eV": 3.18, "least_unscreened_plasma_energy_over_polarisations_eV": 3.13, "polarisation_of_plasmon_and_onset": "none, as they are those of the mean ε", "lowest_plasmon_eV": 17.11, "interband_onset_eV": null, "reflectance_percent": {"450 nm": 47, "550 nm": 42, "633 nm": 42, "650 nm": 42}, "permittivity_at_633_nm": {"ε1": 11, "ε2": 13}, "interband_ε2": {"0.5 eV": 32, "0.75 eV": 28, "1 eV": 14, "1.25 eV": 11, "1.5 eV": 10, "2 eV": 13, "3 eV": 15, "5 eV": 10}, "colour_CIELAB": {"L*": 71, "a*": 1, "b*": -4, "C*": 4}, "sunlight_absorbed_by_an_opaque_piece_percent": 55, "daylight_through_a_10_nm_film_percent": 30, "width_of_hyperbolic_range_eV": 0.0, "absorption_of_a_small_sphere_in_water_um2_per_um3": {"400 to 700 nm": 11, "700 to 1350 nm": 6.6}, "mean_interband_ε2_from_800_to_2500_nm": 18}, "ground_state": {"method": "r²SCAN", "program": "our DFT code", "energy_above_hull_meV_per_atom": 33, "magnetic_order": "none"}, "repeats": [{"of": "a metal's optical spectrum", "report": ["Where the record gives no value, any figure that this repeat has for it isn't a value either.", "Optical spectrum by independent particles, in VASP with r²SCAN, on the structure that r²SCAN relaxed in our DFT code, without local fields or spin–orbit coupling. It takes from our DFT code what the highest bands add to ε₁. The free electrons' damping isn't calculated, but taken as 0.1 eV. VASP smears the transitions by 0.25 eV, against 0.1 in our DFT code, so more of the lowest ones' absorption can show at 0.5 eV.", "The free electrons' plasma energy is 2.98 eV (2.9 across c and 3.1 along c). The mean ε₁ first rises through zero at 0.60 eV, but with an ε₂ of 31 that is too damped to count as a plasmon. The lowest zero that is sharp, or has little loss, is the plasmon at 17.07 eV.", "The transitions between bands give a mean ε₂ of 26 at 0.5 eV, 17 at 1 eV, 13 at 2 eV, 16 at 3 eV and 10 at 5 eV. Up to 8 eV, it has peaks of 27 at 0.6 eV and 18 at 2.7 eV. It is already over 1 at 0.3 eV, the lowest energy that is looked at, so no onset is given. A clear window, in which it stays under 1 just above the plasmon, is looked for only where the plasmon lies under 5 eV.", "At 633 nm (1.96 eV) the mean ε is 11 + 13i, which carries no surface plasmon at this wavelength, so that the quality −ε₁/ε₂ counts as 0, and a flat surface reflects 43%, as a mean over polarisations.", "It reflects 46% at 450 nm, 43% at 550 nm and 43% at 650 nm. In daylight that is a lightness L* of 72, with a* = 0 (red is positive and green negative) and b* = −2 (yellow is positive and blue negative), for a chroma of 2.", "An opaque piece absorbs 55% of sunlight (AM1.5G), and a free film 10 nm thick, with its ε averaged over directions, would pass 29% of daylight.", "A sphere of it in water, far smaller than the wavelength, has a cross-section for absorption, in μm² for each μm³, of 12 from 400 to 700 nm and 6.1 from 700 to 1350 nm, as means over photon energy. Between 0.5 and 5 eV its most prominent peak is at 1.17 eV, where it is 7.1 and ε is 3.7 + 11i for the polarisation that absorbs most. By 5 eV it has risen further, to 43. The sphere's plasmon needs ε₁ near −3.5 and a small ε₂.", "From 800 to 2500 nm the transitions between bands give a mean ε₂ of 18. Within that range their ε₂ is 26 at 0.5 eV, 25 at 0.75 eV, 17 at 1 eV, 12 at 1.25 eV and 11 at 1.5 eV.", "From 5.62 eV to 7.20 eV, ε₁ is negative for one polarisation and positive for another, and that is the widest of several such stretches. But to count as hyperbolic it has to be larger in size than ε₂ in both, and no such range is 0.05 eV wide. Within that stretch it comes nearest at 6.33 eV, where ε is −1.5 + 8.9i across c and 1.5 + 8.9i along c.", "These values are from the mean of the spectra on several k-meshes, whose plasma energies are 3.0, 3.0 and 3.0 eV."]}], "notes_on_the_results": {"notes": ["The free electrons' plasma energy is 3.18 eV (3.2 across c and 3.1 along c). The mean ε₁ first rises through zero at 0.69 eV, but with an ε₂ of 29 that is too damped to count as a plasmon. The lowest zero that is sharp, or has little loss, is the plasmon at 17.11 eV.", "Up to 8 eV, the mean ε₂ of the transitions between bands has local peaks of 30 at 0.6 eV and 20 at 2.8 eV. It is already over 1 at 0.3 eV, the lowest energy that is looked at, so no onset is given. A clear window, in which it stays under 1 just above the plasmon, is looked for only where the plasmon lies under 5 eV.", "At 633 nm, depending on the polarisation, it reflects 43% across c and 40% along c, a contrast of 3 points.", "Between 0.5 and 5 eV, a small sphere of it in water absorbs with its most prominent peak at 1.08 eV, where its cross-section for each volume is 9.2 μm² per μm³ and ε is −1.2 + 9.8i for the polarisation that absorbs most. By 5 eV that cross-section has risen further, to 43. The sphere's plasmon needs ε₁ near −3.5 and a small ε₂.", "From 5.71 eV to 7.22 eV, ε₁ is negative for one polarisation and positive for another, and that is the widest of several such stretches. But to count as hyperbolic it has to be larger in size than ε₂ in both, and no such range is 0.05 eV wide. Within that stretch it comes nearest at 6.96 eV, where ε is −3.3 + 7.8i across c and 1.7 + 9.1i along c.", "The remaining notes are on the crystal's structure and ground state.", "Another structure of this formula, one built by analogy with a form of Y₂RhSi₂, in space group C2/m, lies 33 meV per atom below the crystal."]}, "run_times": {"this_property": ["Our DFT code, r²SCAN single point with independent-particle optics (10 atoms, 300 k-points, 150-point k-mesh for the optics, 134 bands, k·p interpolation between the k-points): 72 s on 4 vCPUs (Intel Xeon)."]}}